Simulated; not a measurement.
{"formula": "Sr2MgIrGa2", "space_group": "Ibam", "property": "Bader charges", "method": {"name": "r²SCAN, with Bader's analysis of the density", "program": "our DFT code", "known_error": "In our tests on over 100 crystals, our DFT code's and VASP's mean charges of an element differed by 0.01 e in the median, and by about 0.3 e at most, in perchlorates, where our DFT code's match a calculation with all the electrons."}, "notes": ["A Bader charge is not an oxidation state: in a salt it's usually smaller, and in an alloy it also counts how the atoms share the space.", "Our own script averages the atoms' charges, and gives any maximum of the density on a bond between two like atoms of a non-metal or metalloid to those atoms.", "Electrons between the atoms, as in an electride, count as an atom's unless the density has a maximum there.", "The values leave out spin–orbit coupling."], "values": {"mean_charges_e": {"Sr": 1.26, "Mg": 1.38, "Ir": -1.41, "Ga": -1.24}, "mean_basin_volumes_Å3": {"Sr": 23.1, "Mg": 7.9, "Ir": 27.1, "Ga": 34.9}}, "structure": {"cell": {"a": 6.272, "b": 15.36, "c": 6.263}, "sites": [["Sr", "8j", 0.247, 0.1637, 0], ["Mg", "4a", 0, 0, 0.25], ["Ir", "4b", 0.5, 0, 0.25], ["Ga", "8j", 0.219, 0.4062, 0]], "relaxed_in": "r²SCAN", "starting_structure": "a calculated one from the Alexandria database"}, "ground_state": {"method": "r²SCAN", "program": "our DFT code", "energy_above_hull_meV_per_atom": 71, "magnetic_order": "none"}, "run_times": {"this_property": ["Our DFT code, r²SCAN single point with Bader charges (12 atoms, 288 k-points): 14 s on 16 vCPUs (AMD EPYC)."]}}